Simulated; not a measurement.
{"formula": "C22H16N6O10Zn", "space_group": "P-1", "property": "band gap", "method": {"name": "HSE06, without phonons or spin–orbit coupling, but for the values that name the coupling", "program": "dft", "known_error": ""}, "notes": ["HSE06's band edges were sought on its k-mesh, at points where the ground state's bands lie at or near their edges, and where its own levels pointed to a narrower gap. So a place that symmetry doesn't fix is usually taken from those bands, and is only rough.", "Coordinates of k are in the reciprocal axes of the conventional cell."], "structure": {"cell": {"a": 6.804, "b": 7.874, "c": 10.198, "alpha": 96.14, "beta": 91.23, "gamma": 94.56}, "sites": [["Zn", "1a", 0, 0, 0], ["C", "2i", 0.0255, 0.8266, 0.2303], ["C", "2i", 0.0261, 0.7241, 0.3333], ["C", "2i", 0.0663, 0.4393, 0.6879], ["C", "2i", 0.1337, 0.9911, 0.2713], ["C", "2i", 0.1433, 0.8234, 0.4471], ["C", "2i", 0.1431, 0.3773, 0.9102], ["C", "2i", 0.1524, 0.4891, 0.8132], ["C", "2i", 0.2072, 0.9926, 0.4001], ["C", "2i", 0.274, 0.254, 0.2484], ["C", "2i", 0.3226, 0.1355, 0.4557], ["C", "2i", 0.3551, 0.2682, 0.376], ["O", "2i", 0.1793, 0.7767, 0.5538], ["O", "2i", 0.2602, 0.9093, 0.9327], ["O", "2i", 0.4091, 0.6886, 0.0827], ["O", "2i", 0.4433, 0.6436, 0.2878], ["O", "2i", 0.4454, 0.1133, 0.7738], ["N", "2i", 0.0535, 0.2173, 0.8893], ["N", "2i", 0.1611, 0.1146, 0.1938], ["N", "2i", 0.4691, 0.7388, 0.1994], ["H", "2i", 0.0733, 0.5278, 0.6133], ["H", "2i", 0.2105, 0.4178, 1.0066], ["H", "2i", 0.2257, 0.6163, 0.8364], ["H", "2i", 0.3024, 0.3588, 0.189], ["H", "2i", 0.3381, 0.8447, 0.9895], ["H", "2i", 0.3476, 0.9864, 0.8856], ["H", "2i", 0.3851, 0.1449, 0.5553], ["H", "2i", 0.4456, 0.3839, 0.4115]], "relaxed_in": "r²SCAN+rVV10", "starting_structure": "a measured one from the Crystallography Open Database"}, "values": {"band_gap_eV": 3.22, "gap_type": "indirect", "valence_top_at": "zone-boundary point k = (0.5, −0.5, 0.5)", "conduction_bottom_at": "near k = (0.06, 0.11, −0.5)", "least_direct_gap_eV": 3.32, "least_direct_gap_at": "zone-boundary point k = (0, 0.5, −0.5)", "band_gap_with_spin_orbit_eV": 3.22}, "ground_state": {"method": "r²SCAN+rVV10", "program": "dft", "energy_above_hull_meV_per_atom": 372, "band_gap_eV": 2.24, "magnetic_order": "none"}, "notes_on_the_results": {"notes": ["Spin–orbit coupling doesn't change the gap in r²SCAN on this structure, and so is taken not to change HSE06's.", "The remaining notes are on the crystal's structure and ground state.", "Its volume ends 7% smaller than in the measured structure from which it began. The calculation leaves out thermal and zero-point expansion."]}, "run_times": {"this_property": ["HSE06 single point with band energies (55 atoms, 18 k-points, bands at 8 k-points): 82 s on 32 vCPUs (AMD EPYC).", "r²SCAN single point, 2 runs (55 atoms): 5 s (18 k-points) and 11 s (72 k-points) on 16 vCPUs (AMD EPYC).", "r²SCAN single point with band energies, 3 runs (55 atoms, 18 k-points): from 6 s (bands at 15 k-points) to 13 s (bands at 89 k-points) on 16 vCPUs (AMD EPYC), summing to 31 s.", "r²SCAN+SOC single point with band energies (55 atoms, 18 k-points, with a search for the band edges over many further k-points): 17 s on 16 vCPUs (AMD EPYC).", "Together these used 61 vCPU-minutes.", "Of these, the runs added for a study of the band edges with spin–orbit coupling (methods run: r²SCAN, r²SCAN+SOC) used 17 vCPU-minutes.", "A calculation may also rest on runs that weren't added for it."]}}